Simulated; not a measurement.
{"formula": "C10H7BF2", "space_group": "P2_1/c", "property": "electric field gradients and quadrupole couplings", "method": {"name": "r²SCAN+rVV10", "program": "dft", "known_error": "In our tests on 74 crystals, 83 quadrupole couplings of various elements lay typically 10% from the measured ones, and within 25% four times in five, though small ones can be far off."}, "notes": ["The gradients are for atoms at rest. Vzz is the tensor's principal value of largest size. A coupling is the size of eQVzz/h, for the isotope's tabulated quadrupole moment Q (Stone, IAEA, INDC(NDS)-0833, 2021). A site's number counts its element's sites in the structure's order.", "Our tests had no ²H. Where water or a CH₃, NH₃ or NH₄ group turns, a measured coupling is an average, and can be far smaller.", "The remaining notes are on the crystal's structure and ground state.", "In a crystal of molecules, the gap in r²SCAN+rVV10 was typically 35 to 45% narrower than by G₀W₀ in our tests."], "values": {"sites": {"C1": {"Vzz_1e21_V_per_m2": 3.66, "asymmetry": 0.07}, "C2": {"Vzz_1e21_V_per_m2": 2.82, "asymmetry": 0.08}, "C3": {"Vzz_1e21_V_per_m2": 3.0, "asymmetry": 0.27}, "C4": {"Vzz_1e21_V_per_m2": 3.42, "asymmetry": 0.27}, "C5": {"Vzz_1e21_V_per_m2": 2.84, "asymmetry": 0.16}, "C6": {"Vzz_1e21_V_per_m2": 2.6, "asymmetry": 0.44}, "C7": {"Vzz_1e21_V_per_m2": 3.06, "asymmetry": 0.09}, "C8": {"Vzz_1e21_V_per_m2": 2.87, "asymmetry": 0.21}, "C9": {"Vzz_1e21_V_per_m2": 2.92, "asymmetry": 0.22}, "C10": {"Vzz_1e21_V_per_m2": 3.22, "asymmetry": 0.13}, "H1": {"Vzz_1e21_V_per_m2": 2.85, "asymmetry": 0.06, "isotope": "2H", "quadrupole_coupling_size_MHz": 0.197, "highest_NQR_line_MHz": 0.15}, "H2": {"Vzz_1e21_V_per_m2": 2.85, "asymmetry": 0.07, "isotope": "2H", "quadrupole_coupling_size_MHz": 0.197, "highest_NQR_line_MHz": 0.151}, "H3": {"Vzz_1e21_V_per_m2": 2.87, "asymmetry": 0.05, "isotope": "2H", "quadrupole_coupling_size_MHz": 0.199, "highest_NQR_line_MHz": 0.152}, "H4": {"Vzz_1e21_V_per_m2": 2.83, "asymmetry": 0.06, "isotope": "2H", "quadrupole_coupling_size_MHz": 0.196, "highest_NQR_line_MHz": 0.15}, "H5": {"Vzz_1e21_V_per_m2": 2.88, "asymmetry": 0.06, "isotope": "2H", "quadrupole_coupling_size_MHz": 0.199, "highest_NQR_line_MHz": 0.152}, "H6": {"Vzz_1e21_V_per_m2": 2.87, "asymmetry": 0.07, "isotope": "2H", "quadrupole_coupling_size_MHz": 0.199, "highest_NQR_line_MHz": 0.152}, "H7": {"Vzz_1e21_V_per_m2": 2.85, "asymmetry": 0.06, "isotope": "2H", "quadrupole_coupling_size_MHz": 0.197, "highest_NQR_line_MHz": 0.15}, "B": {"Vzz_1e21_V_per_m2": 3.0, "asymmetry": 0.79, "Vzz_axis": "along c", "isotope": "11B", "quadrupole_coupling_size_MHz": 2.94, "highest_NQR_line_MHz": 1.62}, "F1": {"Vzz_1e21_V_per_m2": 12.8, "asymmetry": 0.69}, "F2": {"Vzz_1e21_V_per_m2": 12.8, "asymmetry": 0.71}}}, "structure": {"cell": {"a": 7.662, "b": 15.575, "c": 6.754, "beta": 106.28}, "sites": [["C", "4e", 0.0155, 0.1325, 0.3702], ["C", "4e", 0.0324, 0.6897, 0.6455], ["C", "4e", 0.056, 0.5996, 0.6529], ["C", "4e", 0.1432, 0.226, 0.8977], ["C", "4e", 0.1672, 0.1867, 0.4063], ["C", "4e", 0.1607, 0.6641, 0.1752], ["C", "4e", 0.1876, 0.7449, 0.6825], ["C", "4e", 0.2262, 0.5641, 0.6937], ["C", "4e", 0.3609, 0.7059, 0.7238], ["C", "4e", 0.3795, 0.6181, 0.7286], ["H", "4e", 0.0368, 0.0636, 0.3786], ["H", "4e", 0.0636, 0.0592, 0.8732], ["H", "4e", 0.2445, 0.005, 0.1994], ["H", "4e", 0.2592, 0.183, 0.9253], ["H", "4e", 0.3024, 0.1594, 0.4391], ["H", "4e", 0.4808, 0.7459, 0.7511], ["H", "4e", 0.4865, 0.0897, 0.741], ["B", "4e", 0.3124, 0.5964, 0.2171], ["F", "4e", 0.2701, 0.5129, 0.2012], ["F", "4e", 0.4905, 0.612, 0.2722]], "relaxed_in": "r²SCAN+rVV10", "starting_structure": "a measured one from the Crystallography Open Database"}, "ground_state": {"method": "r²SCAN+rVV10", "program": "dft", "energy_above_hull_meV_per_atom": 125, "magnetic_order": "none"}, "notes_on_the_results": {"notes": ["By Löwdin's projections, B's p orbital along the axis of Vzz holds 0.42 electrons, and the two across it 0.58 each on average. These counts move charge from anions to cations, so they compare only between sites with like neighbours, and to about 0.03 electron. In our tests an imbalance of under 0.2 electron followed the gradient poorly.", "The remaining notes are on the crystal's structure and ground state.", "Its volume ends 6% smaller than in the measured structure from which it began. The calculation leaves out thermal and zero-point expansion."]}, "run_times": {"this_property": ["r²SCAN+rVV10 single point with electric field gradients (80 atoms, 60 k-points): 32 s on 16 vCPUs (Intel Xeon).", "r²SCAN+rVV10 single point (80 atoms, 60 k-points): 42 s on 16 vCPUs (Intel Xeon).", "Together these used 20 vCPU-minutes."]}}